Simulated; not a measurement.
{"formula": "Rb3Tl3HgCl8", "space_group": "R-3m", "property": "refractive index and optical absorption", "method": {"name": "r²SCAN+rVV10 by independent particles, moved to HSE06's gap, without excitons, local fields, phonons or spin–orbit coupling", "program": "dft", "known_error": "In our tests on 54 crystals with direct gaps over 1.2 eV, it missed the refractive index measured below the gap by 3% on average, while Abbe numbers were about a quarter too high, and absorption near the edge was often only half the measured."}, "notes": ["If p, d or f levels of Tl and Hg form a band edge, spin–orbit coupling mixes them, which can brighten a weak or forbidden transition, though not one that parity forbids.", "The onsets share the error of HSE06's gap. In our tests on 150 semiconductors to which it gave 1 to 4 eV, HSE06 missed the measured gap by 0.3 eV on average, and was up to about 1 eV too narrow in ionic ones.", "In our tests on five halides of Tl or Pb, HSE06's gap with the coupling was 0.4 to 1.0 eV narrower than the measured one.", "Coordinates of k are in the reciprocal axes of the conventional cell.", "The remaining notes are on the crystal's structure and ground state.", "Without spin–orbit coupling, the gap in r²SCAN+rVV10 of a halide of Tl or Pb is typically about 10% too narrow."], "structure": {"cell": {"a": 9.086, "c": 21.875}, "sites": [["Rb", "9d", 0.5, 0, 0.5], ["Tl", "9e", 0.5, 0, 0], ["Hg", "3b", 0, 0, 0.5], ["Cl", "6c", 0, 0, 0.2513], ["Cl", "18h", 0.1404, 0.8596, 0.572]], "relaxed_in": "r²SCAN+rVV10", "starting_structure": "a calculated one from the Alexandria database"}, "values": {"refractive_index_at_long_wavelengths": 1.77, "electronic_permittivity": 3.13, "refractive_index_at_589_nm": 1.81, "refractive_index_at_589_nm_by_polarisation": {"across c": 1.8, "along c": 1.83}, "birefringence_at_long_wavelengths": 0.022, "birefringence_at_589_nm": 0.027, "abbe_number": 25, "onset_of_direct_absorption_at_1_per_μm_eV": 4.05, "onset_above_band_gap_eV": 0.24, "onset_of_direct_absorption_at_10_per_μm_eV": 5.16, "direct_absorption_at_589_nm_per_μm": 0, "efficiency_of_an_ideal_solar_cell_0.5_μm_thick_by_direct_absorption_percent": 0.0}, "ground_state": {"method": "r²SCAN+rVV10", "program": "dft", "energy_above_hull_meV_per_atom": 54, "magnetic_order": "none"}, "notes_on_the_results": {"notes": ["Every transition is moved up by 0.74 eV, which makes the least direct gap 4.00 eV, as in HSE06. The band gap in HSE06 is 3.80 eV, and without phonons nothing is absorbed between the two.", "The transition across r²SCAN+rVV10's least direct gap, at the zone-boundary point k = (0, 0, 1.5), is weak: its Kane energy 2|p|²/m is 0.06 eV, as a mean over polarisations (0.10 across c and 0.00 along c). That is summed over the 2 transitions within about 0.03 eV of the lowest. The first transition at that point whose mean Kane energy is 1 eV or more lies 1.10 eV higher.", "The polarisations' onsets lie close together: their spread, from where one reaches 1 per μm to where all do, is 0.02 eV.", "Up to 11 eV, the mean ε₂, smoothed by 0.1 eV, has 5 peaks, of which the lowest in energy and the most prominent are 0.47 at 4.2 eV, 5.7 at 6.4 eV, 4.1 at 7.5 eV and 3.2 at 9.8 eV."]}, "run_times": {"this_property": ["HSE06 single point with band energies (15 atoms, 16 k-points, bands at 2 k-points): 40 s on 16 vCPUs (Intel Xeon).", "r²SCAN+rVV10 single point with independent-particle optics (15 atoms, 50 k-points, 160 bands, k·p interpolation between the k-points): 41 s on 4 vCPUs (AMD EPYC).", "r²SCAN+rVV10 single point with independent-particle optics (15 atoms, 50 k-points, 1 k-point for the optics, 36 empty bands): 23 s on 4 vCPUs (AMD EPYC).", "Together these used 15 vCPU-minutes."]}}